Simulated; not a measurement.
{"formula": "HgCrCl2", "space_group": "C2/m", "property": "magnetic ground state among collinear orders", "method": {"name": "r²SCAN+U+rVV10 (U = 1 eV on Cr)", "program": "dft", "known_error": "On oxides and halides with a U in our tests, it told rightly whether a magnet has a net moment or is an antiferromagnet in 158 of 184, missed measured ordered moments by 0.3 μB on average, and gave an order to 10 of 11 that really have none. Its competing phases and elements may have used any of our builds. Put on one zero, their energies agreed within 0.13 meV per atom in nine of ten, but about one magnetic run in fifty ended in another state."}, "notes": ["The moments are spins alone, and a site's is that within a sphere whose radius is about 0.4 of its atom's shortest bond.", "The values with spin–orbit coupling rest on a further run, with no atom moved and the spins started along c. All the others leave it out.", "The crystal's structure is within 0.1 Å of space group Immm.", "In our tests on five chlorides and bromides, the gap in r²SCAN with a U was up to 1.5 eV too narrow."], "caution": "Some of these results are doubtful; see the notes after them.", "structure": {"cell": {"a": 10.773, "b": 5.841, "c": 6.766, "beta": 108.36}, "sites": [["Hg", "4i", 0.001, 0, 0.2486], ["Cr", "4i", 0.5, 0, 0.2478], ["Cl", "4i", 0.3379, 0, 0.9188], ["Cl", "4i", 0.3405, 0, 0.42]], "relaxed_in": "r²SCAN+U+rVV10 (U = 1 eV on Cr)", "starting_structure": "a calculated one from the Alexandria database"}, "values": {"magnetic_order": "antiferromagnetic", "kind_of_order_is_decided_in_this_method": true, "net_moment_μB_per_formula_unit": 0.0, "site_moments_μB": {"Cr": [3.28, -3.28]}, "with_spin_orbit": {"sizes_of_spin_moments_μB": {"Cr": 3.28}}, "without_it_on_the_same_k_points": {"sizes_of_spin_moments_μB": {"Cr": 3.28}}, "list_of_orders_from_another_structure_or_filling": [{"order": "spins opposed in none of the Cr–Cr pairs at 3.40 Å and 2/3 at 5.99 Å", "energy_meV_per_magnetic_atom": -28}, {"order": "spins opposed in none of the Cr–Cr pairs at 3.40 Å and 1/3 at 5.99 Å", "energy_meV_per_magnetic_atom": -28}, {"order": "the ground state's order (spins opposed in half of the Cr–Cr pairs at 3.40 Å and half at 5.99 Å)", "energy_meV_per_magnetic_atom": -26}, {"order": "spins opposed in all of the Cr–Cr pairs at 3.40 Å and 2/3 at 5.99 Å", "energy_meV_per_magnetic_atom": -22}, {"order": "parallel spins", "energy_meV_per_magnetic_atom": 0}]}, "ground_state": {"method": "r²SCAN+U+rVV10", "program": "dft", "energy_above_hull_meV_per_atom": 58}, "notes_on_the_results": {"notes": ["By their coarse meshes of k-points, the list's energies can be several meV off.", "The runs in the list of orders had another structure, spin state or filling of the orbitals than the ground state, so their energies don't measure the coupling of its spins.", "The crystal's relaxation began in space group Cm with 4 atoms in the primitive cell, and didn't keep that symmetry.", "Spins are opposed in all of the Cr–Cr pairs at 3.35 Å and in none at 3.41 Å. The spins form (1 1 −1) layers 2.2 Å apart, two up and two down.", "This is the lowest state found from 13 collinear starts. The list's distances and energies, per Cr, are from rougher runs with fewer k-points, on the structure to which parallel spins first relaxed. With the two compared states relaxed and with the full k-points, this state lies 94 meV per Cr below parallel spins. The order that is lowest in the list ends 119 meV per Cr above this one. It seems to lack the change of structure that this one has. So that difference may be no coupling of the spins, and the pattern of the opposed spins is in doubt. The list leaves out further states, from −21 up.", "This order ends lower than in the list, after a relaxation that strains the crystal by up to 19.4% and shifts atoms by up to 0.66 Å.", "Parallel spins gain 55 meV per Cr by a distortion that changes the crystal's symmetry, to which an opposed order led, and the comparison allows for that.", "The electrons with a U may settle in several states, and this is the lowest that a search found in this cell."]}}